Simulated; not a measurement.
{"formula": "Zr11VO24", "space_group": "Pmm2", "property": "electric field gradients and quadrupole couplings", "method": {"name": "r²SCAN+U (U = 1 eV on V)", "program": "dft", "known_error": "In our tests on 74 crystals, none a known magnet or with a U, 83 quadrupole couplings lay typically 10% from the measured ones, but small ones can be far off, and in four salts with nearly degenerate d orbitals Fe's Mössbauer splittings were mostly 1.6 to 3 times too large."}, "notes": ["The gradients are for atoms at rest. Vzz is the tensor's principal value of largest size. A coupling is the size of eQVzz/h, for the isotope's tabulated quadrupole moment Q (Stone, IAEA, INDC(NDS)-0833, 2021). A site's number counts its element's sites in the structure's order.", "The gradients are those of the magnetic state, whose order, uneven filling of the orbitals or slight distortion can give a site a gradient or an asymmetry that the structure's symmetry forbids. Where it makes a site's atoms differ, the largest is given. An NQR line leaves out the hyperfine field of that order, which would split it.", "The remaining notes are on the crystal's structure and ground state.", "r²SCAN+U can choose the wrong magnetic order, or give one to a crystal that really has none.", "A U can give moments to a compound with one d electron that really has none, as it does the metal SrVO₃, and VO₂, whose ions really pair."], "caution": "Some of these results are doubtful; see the notes after them.", "structure": {"cell": {"a": 7.225, "b": 10.686, "c": 5.226}, "sites": [["Zr", "1a", 0, 0, 0], ["Zr", "2f", 0.2555, 0.5, 0.4642], ["Zr", "2g", 0, 0.3344, 0.9618], ["Zr", "2h", 0.5, 0.3257, 0.9707], ["Zr", "4i", 0.2472, 0.1671, 0.4772], ["V", "1c", 0.5, 0, 0.9427], ["O", "1b", 0, 0.5, 0.1656], ["O", "1b", 0, 0.5, 0.6552], ["O", "1d", 0.5, 0.5, 0.1536], ["O", "1d", 0.5, 0.5, 0.6616], ["O", "2e", 0.2094, 0, 0.3048], ["O", "2e", 0.2686, 0, 0.8044], ["O", "2g", 0, 0.1573, 0.6864], ["O", "2g", 0, 0.1771, 0.1804], ["O", "2h", 0.5, 0.1447, 0.1534], ["O", "2h", 0.5, 0.1729, 0.6595], ["O", "4i", 0.2469, 0.333, 0.7689], ["O", "4i", 0.267, 0.3306, 0.2686]], "relaxed_in": "r²SCAN+U (U = 1 eV on V)", "starting_structure": "a calculated one from the Alexandria database"}, "values": {"sites": {"Zr1": {"Vzz_1e21_V_per_m2": -1.32, "asymmetry": 0.51, "isotope": "91Zr", "quadrupole_coupling_size_MHz": 5.62, "highest_NQR_line_MHz": 1.61}, "Zr2": {"Vzz_1e21_V_per_m2": 6.21, "asymmetry": 0.2, "isotope": "91Zr", "quadrupole_coupling_size_MHz": 26.4, "highest_NQR_line_MHz": 7.87}, "Zr3": {"Vzz_1e21_V_per_m2": 5.85, "asymmetry": 0.5, "isotope": "91Zr", "quadrupole_coupling_size_MHz": 24.9, "highest_NQR_line_MHz": 7.15}, "Zr4": {"Vzz_1e21_V_per_m2": 6.71, "asymmetry": 0.14, "isotope": "91Zr", "quadrupole_coupling_size_MHz": 28.6, "highest_NQR_line_MHz": 8.54}, "Zr5": {"Vzz_1e21_V_per_m2": -10.5, "asymmetry": 0.5, "isotope": "91Zr", "quadrupole_coupling_size_MHz": 44.8, "highest_NQR_line_MHz": 12.9}, "V": {"Vzz_1e21_V_per_m2": -3.16, "asymmetry": 0.25, "Vzz_axis": "along c", "isotope": "51V", "quadrupole_coupling_size_MHz": 3.97, "highest_NQR_line_MHz": 0.846}, "O1": {"Vzz_1e21_V_per_m2": 1.23, "asymmetry": 0.17, "isotope": "17O", "quadrupole_coupling_size_MHz": 0.76, "highest_NQR_line_MHz": 0.227}, "O2": {"Vzz_1e21_V_per_m2": 0.64, "asymmetry": 0.61, "isotope": "17O", "quadrupole_coupling_size_MHz": 0.394, "highest_NQR_line_MHz": 0.111}, "O3": {"Vzz_1e21_V_per_m2": 1.0, "asymmetry": 0.24, "isotope": "17O", "quadrupole_coupling_size_MHz": 0.622, "highest_NQR_line_MHz": 0.184}, "O4": {"Vzz_1e21_V_per_m2": 1.28, "asymmetry": 0.17, "isotope": "17O", "quadrupole_coupling_size_MHz": 0.795, "highest_NQR_line_MHz": 0.237}, "O5": {"Vzz_1e21_V_per_m2": 1.66, "asymmetry": 0.87, "isotope": "17O", "quadrupole_coupling_size_MHz": 1.03, "highest_NQR_line_MHz": 0.277}, "O6": {"Vzz_1e21_V_per_m2": 2.65, "asymmetry": 0.85, "isotope": "17O", "quadrupole_coupling_size_MHz": 1.64, "highest_NQR_line_MHz": 0.445}, "O7": {"Vzz_1e21_V_per_m2": 1.22, "asymmetry": 0.79, "isotope": "17O", "quadrupole_coupling_size_MHz": 0.757, "highest_NQR_line_MHz": 0.207}, "O8": {"Vzz_1e21_V_per_m2": -1.41, "asymmetry": 0.13, "isotope": "17O", "quadrupole_coupling_size_MHz": 0.873, "highest_NQR_line_MHz": 0.261}, "O9": {"Vzz_1e21_V_per_m2": -2.95, "asymmetry": 0.91, "isotope": "17O", "quadrupole_coupling_size_MHz": 1.82, "highest_NQR_line_MHz": 0.489}, "O10": {"Vzz_1e21_V_per_m2": 0.89, "asymmetry": 0.14, "isotope": "17O", "quadrupole_coupling_size_MHz": 0.55, "highest_NQR_line_MHz": 0.164}, "O11": {"Vzz_1e21_V_per_m2": -0.9, "asymmetry": 0.79, "isotope": "17O", "quadrupole_coupling_size_MHz": 0.557, "highest_NQR_line_MHz": 0.153}, "O12": {"Vzz_1e21_V_per_m2": 1.28, "asymmetry": 0.31, "isotope": "17O", "quadrupole_coupling_size_MHz": 0.789, "highest_NQR_line_MHz": 0.233}}}, "ground_state": {"method": "r²SCAN+U", "program": "dft", "energy_above_hull_meV_per_atom": 40, "magnetic_order": "ferromagnetic", "kind_of_order_is_decided_in_this_method": false}, "notes_on_the_results": {"notes": ["By Löwdin's projections, V's d orbitals hold 3.14 electrons, and dxy + dx²−y² − (dxz + dyz)/2 − dz² is −0.47, with z along the axis of Vzz. These counts move charge from anions to cations, so they compare only between sites with like neighbours, and to about 0.03 electron. A positive imbalance makes Vzz more positive, but uneven p orbitals, which aren't counted, often outweigh it.", "Where the asymmetry is near 1, Vzz's sign and axis say little.", "The remaining notes are on the crystal's structure and ground state.", "Another structure of this formula, one from the Materials Project in space group P1, lies 20 meV per atom below the crystal.", "The magnetic order is undecided, since the lowest states are too close to rank with confidence.", "The gap depends on the order: in r²SCAN+U and on the same k-points, another state, with opposed spins and no net moment, has a gap that is 0.10 eV wider.", "The electrons with a U may settle in several states, and this is the lowest that a search found in this cell."]}, "run_times": {"this_property": ["r²SCAN+U single point with electric field gradients (36 atoms, 120 k-points, spin-polarised): 78 s on 16 vCPUs (AMD EPYC).", "r²SCAN+U single point (36 atoms, 120 k-points, spin-polarised): 54 s on 16 vCPUs (AMD EPYC).", "Together these used 35 vCPU-minutes."]}}